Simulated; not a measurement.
{"formula": "TiSi2O6", "space_group": "C2/c", "property": "point defect", "of": {"defect": "Ti on Si's site"}, "method": {"name": "HSE06 supercell at one k-point, with the atoms held where r²SCAN left them after a search in PBEsol, and corrected for its size", "program": "VASP 6.6.1, with our DFT code for the band gap and the permittivities, and pydefect 0.10.1 for the correction", "known_error": "This sort of defect wasn't checked systematically, but donors' levels deeper than 0.1 eV were 0.3 eV from measured ones on average, and anion vacancies' 0.5 eV; it binds localised holes less deeply than our study in r²SCAN, by up to 2 eV in the widest gaps."}, "notes": ["Charges from +4 to −2 were calculated, in a supercell of 72 atoms whose images lie 9.6 Å apart. There, at one mean-value k-point, away from Γ, VASP relaxed 26 defect structures with PBEsol, and then, with r²SCAN, the best at each charge that the defect held. A relaxation stops, often at its first step in the second functional, once it is predicted to gain under 4 meV more in the first or 8 meV in the second, and that gain is counted. One that runs out of steps may have up to 50 meV left. The size correction (after Kumagai and Oba) uses a static permittivity of 7.9 to 10.0 by axis.", "VASP then ran HSE06 on four of the defect's structures and on the perfect cell, with the atoms held. Those are the states that were stable in r²SCAN or might become so, with any other spin that lay lowest in PBEsol but that neither of the two could hold, and the hybrid hasn't tested any other charge. The valence-band top is the perfect cell's highest level, moved by r²SCAN's step from its k-point to the true top, and the gap of 5.2 eV is HSE06's by our DFT code.", "An electron that might trap itself beside it wasn't sought.", "The remaining notes are on the crystal's structure and ground state.", "In a wide-gap oxide of Ti, V, Nb, Ta, Mo or W, the gap in r²SCAN is typically 0 to 15% below the measured edge of absorption, by our tests."], "caution": "Some of these results are doubtful; see the notes after them.", "structure": {"cell": {"a": 9.615, "b": 8.729, "c": 5.312, "beta": 109.93}, "sites": [["Ti", "4e", 0, 0.1083, 0.25], ["Si", "8f", 0.2017, 0.4164, 0.2499], ["O", "8f", 0.1166, 0.0697, 0.6332], ["O", "8f", 0.1397, 0.2422, 0.2226], ["O", "8f", 0.1419, 0.4931, 0.9574]], "relaxed_in": "r²SCAN", "starting_structure": "a calculated one from the Materials Project"}, "values": {"stable_charges": null, "transition_levels": null}, "ground_state": {"method": "r²SCAN", "program": "our DFT code", "energy_above_hull_meV_per_atom": 24, "magnetic_order": "none"}, "notes_on_the_results": {"notes": ["Its levels in HSE06 aren't settled, since the study in r²SCAN, with self-interaction taken out, traps a hole on it, and the hybrid binds it less than that study does, and by under 0.6 eV if at all, on a structure from that study.", "Counting from the valence-band top, the study from r²SCAN's energies, in the same gap, has (+3/+1) unsettled at 0.25 eV; (+1/0) at 0.67 eV. That study's energy at a charge of +1 isn't plain r²SCAN's, whose self-interaction tends to spread a carrier. The trapped hole's energy is taken from its orbital, as calculated in the same structure without that carrier. Not all of that study's levels are settled.", "These further numbers aren't settled. By HSE06's own states, at +3, +2, +1 and 0, the metastable (+1/0) lies 0.17 eV above the valence-band top, and (+3/0) lies 0.42 eV above the valence-band top."]}, "run_times": {"this_property": ["Our DFT code, r²SCAN single point (18 atoms, 48 k-points): 3 s on 16 vCPUs (AMD EPYC).", "Our DFT code, HSE06 single point with band energies (18 atoms, 30 k-points, bands at 3 k-points): 72 s on 16 vCPUs (Intel Xeon).", "Our DFT code, r²SCAN single point with band energies (18 atoms, 96 k-points, bands at 4 k-points): 2 s on one H100 GPU.", "Our DFT code, r²SCAN DFPT Γ-point phonons, permittivity and Born charges with their ground state (18 atoms, 48 k-points, further k-points of its own for the field's response): 4 s on one H100 GPU.", "pydefect, finite-size charge corrections, 36 runs: 2 to 6 s each on 4 vCPUs (AMD EPYC), summing to 1.8 min.", "Its runs, timed or not, include those on the perfect crystal, and the semilocal search for the defect's structures."]}}